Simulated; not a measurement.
{"formula": "V2Mo3Ru", "space_group": "I4_1/amd", "property": "orbital make-up of the electronic states", "method": {"name": "r²SCAN, with Löwdin's projections of the states", "program": "our DFT code", "known_error": "In our tests on 61 crystals, our DFT code and VASP agreed within 0.05 eV on a centre and 1 point on a share nine times in ten, but another choice of orbitals often changes a share by 10 to 60% of itself, and typically moves a centre by 0.1 eV, or by 0.3 for an early metal's d and 0.7 for a metal's p."}, "notes": ["Our DFT code projects the states on free atoms' orbitals, made orthogonal by Löwdin's method, and our own script averages over energy, so counts and shares are approximate.", "A shell's centre is the mean energy of the middle 80% of its filled states, over all its element's atoms, and its marks are the means around their 10% and 90% points. Its count includes its share of the bonds, so a formally empty shell has one too.", "Energies are from the Fermi level, and states are counted down to −12 eV, or −17 for V 3d and Mo 4d. A shell may have gaps between its marks, so its centre is a mean and needn't be a level. Weight in a distant band can pull a mark far out, and the centre too.", "Densities of states are of both spins, and are converged to about 5%, except beside narrow peaks and in dips. Those at the Fermi level are averaged over about 0.1 eV, so beside a steep edge they take in its tail.", "The rest of the states lies in shells that aren't named, such as most elements' outer s, or in no orbital, as between the atoms. Most metals' empty p shells aren't projected on, so their neighbours' counts and shares take in part of that weight."], "values": {"filled_shells": {"V 3d": {"electrons_per_atom": 3.8, "centre_eV": -2.07, "lower_mark_eV": -4.2, "upper_mark_eV": -0.5}, "Mo 4d": {"electrons_per_atom": 5.2, "centre_eV": -2.92, "lower_mark_eV": -4.8, "upper_mark_eV": -1.0}, "Ru 4d": {"electrons_per_atom": 7.2, "centre_eV": -3.43, "lower_mark_eV": -4.9, "upper_mark_eV": -1.4}}, "states_at_the_fermi_level_per_eV_per_atom": 0.62, "mean_states_per_eV_per_atom_in_ranges_from_the_fermi_level": {"−1.5 to 0 eV": 0.82, "−0.3 to 0 eV": 0.66, "0 to 0.3 eV": 0.66, "0 to 1.5 eV": 1.15}, "shares_at_the_fermi_level_percent": {"Mo 4d": 40, "V 3d": 36, "Ru 4d": 13, "the rest": 11}, "states_at_the_fermi_level_per_eV_per_atom_of_its_element": {"V 3d": 0.68, "Mo 4d": 0.5, "Ru 4d": 0.49}}, "structure": {"origin_choice": 2, "cell": {"a": 4.332, "c": 18.495}, "sites": [["V", "8e", 0, 0.25, 0.0414], ["Mo", "4a", 0, 0.75, 0.125], ["Mo", "8e", 0, 0.25, 0.2098], ["Ru", "4b", 0, 0.25, 0.375]], "relaxed_in": "r²SCAN", "starting_structure": "a calculated one from the Alexandria database"}, "ground_state": {"method": "r²SCAN", "program": "our DFT code", "energy_above_hull_meV_per_atom": 81, "magnetic_order": "none"}, "notes_on_the_results": {"notes": ["Within 1.5 eV of the Fermi level the density of states, per eV and atom and averaged over about 0.1 eV, is highest (1.55) at +0.85 eV. Within 1.5 eV of the Fermi level it is lowest (0.47) at −0.65 eV."]}, "run_times": {"this_property": ["Our DFT code, r²SCAN single point with density of states (12 atoms, 9×9×9 k-mesh, 16×16×16 k-mesh for the density of states): 45 s on 16 vCPUs (Intel Xeon)."]}}